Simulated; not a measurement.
{"formula": "C28H36S2", "space_group": "P-1", "property": "spin–orbit splittings at the band edges", "method": {"name": "r²SCAN with spin–orbit coupling", "program": "dft", "known_error": "In our tests on 11 semiconductors with no atom heavier than tellurium, r²SCAN's split-off energies were typically 5% under the measured ones (in Carrier and Wei, arXiv:cond-mat/0403409), while its gaps are usually too narrow, and its spin splittings have had only one test against measurement (Sakano et al., arXiv:1205.3005)."}, "notes": ["The bands, and so the gap, were made self-consistent with spin–orbit coupling, with no atom moved.", "The crystal has an inversion, which with time reversal keeps every level twofold, so no band's spins are split.", "Coordinates of k are in the reciprocal axes of the conventional cell.", "The remaining notes are on the crystal's structure and ground state.", "In a crystal of molecules, the gap in r²SCAN+rVV10 was typically 35 to 45% narrower than by G₀W₀ in our tests."], "structure": {"cell": {"a": 5.965, "b": 9.116, "c": 11.465, "alpha": 67.35, "beta": 77.19, "gamma": 80.99}, "sites": [["C", "2i", 0.0423, 0.2544, 0.4654], ["C", "2i", 0.0616, 0.7281, 0.1922], ["C", "2i", 0.0874, 0.2045, 0.8925], ["C", "2i", 0.112, 0.1988, 0.3521], ["C", "2i", 0.1754, 0.6324, 0.5435], ["C", "2i", 0.2405, 0.6296, 0.0297], ["C", "2i", 0.2508, 0.6323, 0.15], ["C", "2i", 0.303, 0.0987, 0.8839], ["C", "2i", 0.3317, 0.0876, 0.3579], ["C", "2i", 0.3761, 0.071, 0.7576], ["C", "2i", 0.3978, 0.54, 0.8459], ["C", "2i", 0.4037, 0.0394, 0.2409], ["C", "2i", 0.408, 0.5435, 0.9672], ["C", "2i", 0.4374, 0.5454, 0.2115], ["H", "2i", 0.03, 0.861, 0.653], ["H", "2i", 0.0178, 0.1501, 0.5549], ["H", "2i", 0.0368, 0.7451, 0.2827], ["H", "2i", 0.1362, 0.3033, 0.2627], ["H", "2i", 0.1851, 0.3133, 0.4703], ["H", "2i", 0.1527, 0.5275, 0.6321], ["H", "2i", 0.2201, 0.5904, 0.4633], ["H", "2i", 0.238, 0.0179, 0.7419], ["H", "2i", 0.2537, 0.6051, 0.7991], ["H", "2i", 0.281, 0.9832, 0.963], ["H", "2i", 0.2631, 0.9824, 0.2314], ["H", "2i", 0.3227, 0.6907, 0.5434], ["H", "2i", 0.3086, 0.9812, 0.4458], ["H", "2i", 0.4014, 0.1851, 0.6772], ["H", "2i", 0.4432, 0.1491, 0.9003], ["H", "2i", 0.4279, 0.1477, 0.1546], ["H", "2i", 0.4509, 0.5481, 0.3034], ["H", "2i", 0.4716, 0.1473, 0.365], ["S", "2i", 0.0007, 0.7435, 0.9725]], "relaxed_in": "r²SCAN+rVV10", "starting_structure": "a measured one from the Crystallography Open Database"}, "values": {"r²SCAN_gap_without_the_coupling_eV": 2.89, "r²SCAN_gap_with_the_coupling_eV": 2.89, "valence_top_at": "zone-boundary point k = (0, 0, 0.5)", "conduction_bottom_at": "near k = (0.5, 0.5, 0.33)", "valence_spin_splitting_meV": 0, "valence_spin_splitting_coefficient_α_eV_Å": 0, "conduction_spin_splitting_meV": 0, "conduction_spin_splitting_coefficient_α_eV_Å": 0}, "ground_state": {"method": "r²SCAN+rVV10", "program": "dft", "energy_above_hull_meV_per_atom": 75, "magnetic_order": "none"}, "notes_on_the_results": {"notes": ["Without the coupling, neither edge is a threefold level that lies clear of the other bands, so no split-off energy is given."]}, "run_times": {"this_property": ["r²SCAN single point, 2 runs (66 atoms): 15 s (24 k-points) and 26 s (72 k-points) on 16 vCPUs (Intel Xeon).", "r²SCAN single point with band energies, 3 runs (66 atoms, 24 k-points): from 13 s (bands at 15 k-points) to 30 s (bands at 110 k-points) on 16 vCPUs (Intel Xeon), summing to 64 s.", "r²SCAN+SOC single point with band energies (66 atoms, 24 k-points, with a search for the band edges over many further k-points): 42 s on 16 vCPUs (Intel Xeon).", "Together these used 39 vCPU-minutes."]}}